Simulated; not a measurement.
{"formula": "C12H10Hg", "space_group": "P2_1/c", "property": "refractive index and optical absorption", "method": {"name": "r²SCAN+rVV10 by independent particles, moved to HSE06's gap, without excitons, local fields, phonons or spin–orbit coupling", "program": "dft", "known_error": "In our tests on three crystals of molecules or rare-gas atoms the refractive index was 6 to 9% too high, partly because their relaxed cells are denser than the measured ones."}, "notes": ["Local fields, which are strong in a molecule or a molecular ion, would lower the index most along its bonds, and can halve the birefringence. If p, d or f levels of Hg form a band edge, spin–orbit coupling mixes them, which can brighten a weak or forbidden transition, though not one that parity forbids, and can shrink the spread between polarisations.", "The onsets rest on HSE06's gap, which is too narrow in such crystals, and leave out excitons, which lower a real edge and so take back much of that error, or reverse it. In our two tests, that gap lay 0.3 and 0.4 eV above the measured edge of absorption.", "Coordinates of k are in the reciprocal axes of the conventional cell.", "The remaining notes are on the crystal's structure and ground state.", "In a crystal of molecules, the gap in r²SCAN+rVV10 was typically 35 to 45% narrower than by G₀W₀ in our tests."], "structure": {"cell": {"a": 5.592, "b": 7.871, "c": 11.325, "beta": 114.17}, "sites": [["Hg", "2a", 0, 0, 0], ["C", "4e", 0.1387, 0.2238, 0.2981], ["C", "4e", 0.2196, 0.1596, 0.7297], ["C", "4e", 0.3093, 0.181, 0.4237], ["C", "4e", 0.3599, 0.6254, 0.5864], ["C", "4e", 0.4439, 0.744, 0.5195], ["C", "4e", 0.4672, 0.0855, 0.7866], ["H", "4e", 0.0544, 0.6665, 0.2448], ["H", "4e", 0.0883, 0.1249, 0.6317], ["H", "4e", 0.251, 0.0889, 0.4781], ["H", "4e", 0.3199, 0.7217, 0.9203], ["H", "4e", 0.4767, 0.0064, 0.2689]], "relaxed_in": "r²SCAN+rVV10", "starting_structure": "a measured one from the Crystallography Open Database"}, "values": {"refractive_index_at_long_wavelengths": 1.89, "electronic_permittivity": 3.59, "refractive_index_at_589_nm": 1.95, "refractive_index_at_589_nm_by_polarisation": {"along b": 1.85, "at 23° from c": 1.88, "at 47° from a": 2.11}, "birefringence_at_long_wavelengths": 0.236, "birefringence_at_589_nm": 0.264, "abbe_number": 22, "onset_of_direct_absorption_at_1_per_μm_eV": 4.9, "onset_above_band_gap_eV": 0.19, "onset_of_direct_absorption_at_10_per_μm_eV": 4.96, "direct_absorption_at_589_nm_per_μm": 0, "efficiency_of_an_ideal_solar_cell_0.5_μm_thick_by_direct_absorption_percent": 0.0}, "ground_state": {"method": "r²SCAN+rVV10", "program": "dft", "energy_above_hull_meV_per_atom": 218, "magnetic_order": "none"}, "notes_on_the_results": {"notes": ["Every transition is moved up by 0.72 eV, which makes the least direct gap 4.86 eV, as in HSE06. The band gap in HSE06 is 4.71 eV, and without phonons nothing is absorbed between the two.", "The transition across r²SCAN+rVV10's least direct gap, at the zone-boundary point k = (0.5, 0, 0), is weak: its Kane energy 2|p|²/m is 0.04 eV, as a mean over polarisations. The first transition at that point whose mean Kane energy is 1 eV or more lies 0.06 eV higher. But absorption is strong just above that gap, so the transition across the least direct gap doesn't describe the edge.", "Some polarisation reaches 1 per μm at 4.89 eV, and at 5.05 eV all of them do, a spread of 0.17 eV. The first polarisation lies nearly perpendicular to the bc plane and the last at 12° from c, 88° apart.", "Up to 12 eV, the mean ε₂, smoothed by 0.1 eV, has peaks of 8.2 at 5.8 eV and 2.5 at 7.9 eV.", "The remaining notes are on the crystal's structure and ground state.", "Its volume ends 5% smaller than in the measured structure from which it began. The calculation leaves out thermal and zero-point expansion."]}, "run_times": {"this_property": ["HSE06 single point with band energies (46 atoms, 18 k-points, bands at 6 k-points): 33 s on 16 vCPUs (AMD EPYC).", "r²SCAN+rVV10 single point with independent-particle optics (46 atoms, 40 k-points, 189 bands, k·p interpolation between the k-points): 28 s on 16 vCPUs (AMD EPYC).", "r²SCAN+rVV10 single point with independent-particle optics (46 atoms, 40 k-points, 1 k-point for the optics, 70 empty bands): 20 s on 16 vCPUs (AMD EPYC).", "Together these used 22 vCPU-minutes."]}}